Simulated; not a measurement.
{"formula": "Ca2NiRhSn4", "space_group": "Amm2", "property": "plasma frequency and Fermi velocity", "method": {"name": "r²SCAN", "program": "The DFT code and BoltzTraP2 26.3.1", "known_error": "In our tests on 28 metals, its plasma frequencies missed the measured ones by 13% in the median and were mostly too high, most of all in the magnets Fe and FeSn, at 1.7 and 2.6 times the measured."}, "notes": ["BoltzTraP2 interpolated the bands from 1313 irreducible k-points. The sums over the Fermi surface are at 300 K, without spin–orbit coupling. The plasma frequency is Drude's, unscreened. All electrons are taken to have one mean free path λ, which isn't calculated. Correlations that make electrons heavier are left out."], "values": {"plasma_frequency_eV": 4.33, "rms_fermi_velocity_1e5_m_per_s": 6.48, "resistivity_times_mean_free_path_1e-16_ohm_m2": 17.6, "lowest_plasma_frequency_eV": 3.83, "highest_plasma_frequency_eV": 4.7, "resistivity_times_mean_free_path_along_best_axis_1e-16_ohm_m2": 14.3, "resistivity_times_mean_free_path_along_worst_axis_1e-16_ohm_m2": 22.7}, "structure": {"cell": {"a": 7.414, "b": 4.296, "c": 11.02}, "sites": [["Ca", "2a", 0, 0, 0], ["Ca", "2b", 0.5, 0, 0.1267], ["Ni", "2a", 0, 0, 0.2733], ["Rh", "2b", 0.5, 0, 0.8525], ["Sn", "4c", 0.1988, 0, 0.7095], ["Sn", "4c", 0.2924, 0, 0.4138]], "relaxed_in": "r²SCAN", "starting_structure": "a calculated one from the Open Quantum Materials Database"}, "ground_state": {"method": "r²SCAN", "program": "dft", "energy_above_hull_meV_per_atom": 3, "magnetic_order": "none"}, "notes_on_the_results": {"notes": ["The plasma frequency is 4.70 eV along a, 4.42 along b and 3.83 along c, with a root mean square of 4.33. On their own k-mesh, these sums have 0.37 states per eV and atom at the Fermi level.", "The resistivity times λ is 14.3 × 10⁻¹⁶ Ω m² along a, 17.8 along b and 22.7 along c, with a harmonic mean of 17.6."]}, "run_times": {"this_property": ["r²SCAN single point with band energies (8 atoms, 300 k-points, bands at 90 k-points): 32 s on 4 vCPUs (AMD EPYC).", "r²SCAN single point with band energies, 6 runs (8 atoms, 300 k-points): from 17 s (bands at 228 k-points) to 38 s (bands at 1,313 k-points) on 16 vCPUs (AMD EPYC), summing to 2.4 min.", "BoltzTraP2, band interpolation and Boltzmann transport, 4 runs (8 atoms): from 5 s (4 bands, 90 irreducible k-points) to 11 s (5 bands, 1,313 irreducible k-points) on 4 vCPUs (AMD EPYC), summing to 28 s.", "Together these used 42 vCPU-minutes."]}}